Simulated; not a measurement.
{"formula": "CsKLiI3", "space_group": "Cmcm", "property": "Bader charges", "method": {"name": "r²SCAN+rVV10, with Bader's analysis of the density", "program": "our DFT code", "known_error": "In our tests on over 100 crystals, our DFT code's and VASP's mean charges of an element differed by 0.01 e in the median, and by about 0.3 e at most, in perchlorates, where our DFT code's match a calculation with all the electrons."}, "notes": ["A Bader charge is not an oxidation state: in a salt it's usually smaller, and in an alloy it also counts how the atoms share the space.", "Our own script averages the atoms' charges, and gives any maximum of the density on a bond between two like atoms of a non-metal or metalloid to those atoms.", "The values leave out spin–orbit coupling.", "The remaining notes are on the crystal's structure and ground state.", "The gap of a halide in r²SCAN+rVV10 is typically 25 to 35% too narrow, by our tests.", "With spin–orbit coupling a gap in r²SCAN+rVV10 is usually too narrow, so it needn't be nearer the real one than the gap without."], "values": {"mean_charges_e": {"Cs": 0.83, "K": 0.81, "Li": 0.89, "I": -0.84}, "mean_basin_volumes_Å3": {"Cs": 42.1, "K": 21.8, "Li": 4.3, "I": 61.5}}, "structure": {"cell": {"a": 4.886, "b": 16.067, "c": 12.97}, "sites": [["Cs", "4c", 0, 0.261, 0.25], ["K", "4a", 0, 0, 0], ["Li", "4c", 0, 0.5446, 0.25], ["I", "4c", 0, 0.9471, 0.25], ["I", "8f", 0, 0.3596, 0.5747]], "relaxed_in": "r²SCAN+rVV10", "starting_structure": "a calculated one from the Alexandria database"}, "ground_state": {"method": "r²SCAN+rVV10", "program": "our DFT code", "energy_above_hull_meV_per_atom": 16, "magnetic_order": "none"}, "run_times": {"this_property": ["Our DFT code, r²SCAN+rVV10 single point with Bader charges (12 atoms, 96 k-points): 58 s on 4 vCPUs (Intel Xeon)."]}}